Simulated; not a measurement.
{"formula": "SrHf(AsO4)2", "space_group": "C2/m", "property": "lattice thermal conductivity", "of": {"temperature_K": 300}, "method": {"name": "harmonic phonons by finite displacements in r²SCAN", "program": "Our DFT code for the forces and phonopy 4.13 for the interpolation, with our own scripts for the force constants and sums", "known_error": "In our tests of r²SCAN, 11 of 136 crystals with a measured structure had an imaginary mode, and in 7 crystals whose lowest mode was at 20i to 73i cm⁻¹, VASP's lay within 9 cm⁻¹ of it."}, "notes": ["Wavevectors q are in the reciprocal axes of the conventional cell.", "The values leave out spin–orbit coupling.", "The remaining notes are on the crystal's structure and ground state.", "The gap in r²SCAN is typically 20 to 30% too narrow, by our tests."], "caution": "Some of these results are doubtful; see the notes after them.", "structure": {"cell": {"a": 8.433, "b": 5.583, "c": 7.578, "beta": 92.24}, "sites": [["Sr", "2a", 0, 0, 0], ["Hf", "2c", 0, 0, 0.5], ["As", "4i", 0.3667, 0, 0.7268], ["O", "4i", 0.2374, 0, 0.5525], ["O", "4i", 0.2939, 0, 0.9258], ["O", "8j", 0.0193, 0.2503, 0.296]], "relaxed_in": "r²SCAN", "starting_structure": "a calculated one, made by putting other elements into a structure from the Materials Project or the Crystallography Open Database and relaxing it with the learned potential PET-OMat"}, "values": {"conductivity_W_per_m_K": null}, "ground_state": {"method": "r²SCAN", "program": "our DFT code", "energy_above_hull_meV_per_atom": 7, "magnetic_order": "none"}, "notes_on_the_results": {"notes": ["No conductivity was calculated, since the Boltzmann equation needs every phonon to be real.", "There are imaginary modes at 5 of the 6 wavevectors that were calculated. The lowest calculated mode is 54i cm⁻¹ at q = (0, 0, 1/2). It has 55% of its kinetic energy on Sr and 45% on O, and moves the atoms mostly along b. So the crystal would distort at 0 K, unless zero-point motion prevents it. Heat can make such a structure stable, which harmonic phonons can't show."]}, "run_times": {"this_property": ["Our DFT code, r²SCAN single point, 101 runs: from 12 s (12 atoms, 64 k-points) to 41 s (24 atoms, 32 k-points) on 4 vCPUs (AMD EPYC), summing to 45 min.", "Our DFT code, r²SCAN DFPT permittivity and Born charges with their ground state (12 atoms, 48 k-points, further k-points of its own for the field's response): 15 s on 16 vCPUs (AMD EPYC).", "phonopy, phonon spectrum and thermal properties from given force constants (12 atoms): 7 s on 4 vCPUs (Intel Xeon).", "phonopy, phonon density of states from given force constants (12 atoms): 3 s on 4 vCPUs (Intel Xeon).", "Together these used 3.1 vCPU-hours."]}}